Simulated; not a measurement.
{"formula": "InGaVF6", "space_group": "P312", "property": "effective masses", "method": {"name": "r²SCAN+U without spin–orbit coupling or phonons, as the bare bands' conductivity masses, averaged over each edge's carriers at 300 K", "program": "The DFT code and BoltzTraP2 26.3.1"}, "notes": ["A carrier's mass is the harmonic mean over directions.", "The distance to the next band is the least at one k-point, among the states within 0.1 eV of the edge.", "The masses are averaged over magnetic domains.", "Spin–orbit coupling on its heavy atoms can change the masses markedly.", "The moments are held in their order, which a real crystal may have lost at 300 K. Another order, even of nearly the same energy, can halve or double a heavy mass.", "Values are capped at 50 mₑ. A heavier mass is only rough, and the interpolation's noise can make it far too light.", "These masses can depend strongly on the U, and with the same U two codes differed by a quarter in one of our tests. Real carriers in such a crystal may hop as small polarons, which are left out.", "The remaining notes are on the crystal's structure and ground state.", "In our tests on five chlorides and bromides, the gap in r²SCAN with a U was up to 1.5 eV too narrow. We have tested no fluoride, whose gap may be several eV too narrow.", "r²SCAN+U can choose the wrong magnetic order, or give one to a crystal that really has none."], "caution": "Some of these results are doubtful; see the notes after them.", "structure": {"cell": {"a": 5.356, "c": 5.915}, "sites": [["In", "1a", 0, 0, 0], ["Ga", "1d", "1/3", "2/3", 0.5], ["V", "1f", "2/3", "1/3", 0.5], ["F", "6l", 0.0262, 0.384, 0.3212]], "relaxed_in": "r²SCAN+U (U = 1 eV on V)", "starting_structure": "a calculated one from the Alexandria database"}, "values": {"electron_mass_mₑ": 0.85, "electron_masses_by_direction_mₑ": {"in the ab plane": 0.79, "along c": 1.0}, "electron_density_of_states_mass_mₑ": 1.4, "effective_density_of_conduction_states_at_300_K_per_cm3": 4.3e+19, "distance_to_the_next_conduction_band_of_its_spin_eV": 0.06, "hole_mass_mₑ": "over 50", "hole_masses_by_direction_mₑ": {"in the ab plane": "over 50", "along c": "over 50"}, "hole_density_of_states_mass_mₑ": 31, "effective_density_of_valence_states_at_300_K_per_cm3": 4.4e+21, "distance_to_the_next_valence_band_of_its_spin_eV": 0.0}, "ground_state": {"method": "r²SCAN+U", "program": "dft", "energy_above_hull_meV_per_atom": 40, "magnetic_order": "antiferromagnetic", "kind_of_order_is_decided_in_this_method": false}, "notes_on_the_results": {"notes": ["Holes: 61 mₑ in the ab plane and 240 along c, with a harmonic mean of 81. Their density-of-states mass, with all bands and valleys, is 31.4 mₑ. At the edge's own wavevector, the next band of its spin lies 0.06 eV lower. Among the states within 0.1 eV of the edge, that vertical distance falls to zero.", "The magnetic cell is twice as large as the crystal's primitive cell. That folds the bands, so the next band can be the same one, brought from another wavevector.", "The remaining notes are on the crystal's structure and ground state.", "The magnetic order is undecided, since the lowest states are too close to rank with confidence.", "The gap depends on the order: in r²SCAN+U and on the same k-points, another state, with a net moment of 3.0 μB per formula unit, has a gap that is 0.07 eV narrower."], "on_the_method": {"known_error": "We have no test on magnets or on bands as narrow as its holes', whose masses depend strongly on the functional and the U, and whose real carriers often hop as small polarons."}}, "run_times": {"this_property": ["r²SCAN+U single point with band energies, 7 runs (18 atoms, 192 k-points, spin-polarised): from 21 s (bands at 1 k-point) to 89 s (bands at 320 k-points) on 16 vCPUs (AMD EPYC), summing to 6.7 min.", "BoltzTraP2, band interpolation and Boltzmann transport (18 atoms, 10 bands, 607 irreducible k-points): 33 s on 4 vCPUs (AMD EPYC).", "Together these used 1.8 vCPU-hours."]}}